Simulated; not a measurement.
{"formula": "AgBiF4", "space_group": "I4_1/amd", "property": "relaxed structure and formation energy", "method": {"name": "r²SCAN", "program": "dft", "known_error": "On oxides and halides in our tests, it missed measured formation enthalpies by 0.07 eV per atom and volumes by 1% on average. Its competing phases and elements may have used any of our builds. Put on one zero, their energies agreed within 0.13 meV per atom in nine of ten, but about one magnetic run in fifty ended in another state."}, "notes": ["A learned potential took the relaxation's first steps, and DFT finished it. No distortion of lower symmetry was looked for, except any that an order of spins or orbitals brings, so the crystal may be unstable against one.", "The values with spin–orbit coupling rest on a further run, with no atom moved. All the others leave it out. In our tests on four compounds of Pb, formation energies lay 0.12 eV per atom below measured enthalpies on average without the coupling, and 0.03 below with it.", "The hull is built from a list of measured and predicted phases of these elements, in the same method. Most of those were relaxed by a learned potential and then loosely by DFT, which in a few left the potential's cell as it was.", "In our tests the cohesive energies of 22 transition metals missed by 0.4 eV per atom on average, and a compound carries its elements' errors in proportion.", "Without spin–orbit coupling, which lowers free atoms of Tl, Pb, Bi and Po, the cohesive energy is too high.", "The formation energy is relative to fcc Ag, rhombohedral Bi and F₂ molecules.", "r²SCAN puts Cu's and Ag's filled d levels too high, so such a compound's gap is typically 1 to 2 eV too narrow, and can close.", "With spin–orbit coupling a gap in r²SCAN is usually too narrow, so it needn't be nearer the real one than the gap without."], "values": {"formation_energy_eV_per_atom": -2.119, "energy_above_hull_meV_per_atom": 17, "cohesive_energy_eV_per_atom": 3.56, "band_gap_eV": 3.38, "gap_is_direct": false, "least_direct_gap_eV": 3.47, "density_g_per_cm3": 7.18, "volume_Å3_per_atom": 15.13, "magnetic_order": "none", "formation_energy_with_spin_orbit_eV_per_atom": -2.016, "band_gap_with_spin_orbit_eV": 2.8, "least_direct_gap_with_spin_orbit_eV": 2.87, "dimensions_of_bonding": 3, "is_polar": false, "nearest_neighbours_Å": {"Bi–F": 2.38, "Ag–F": 2.53}, "neighbours": {"Ag": "8 F at 2.53 Å [AgF₈ cube]", "Bi": "8 F at 2.38 Å [BiF₈ cube]", "F": "2 Bi at 2.38 Å and 2 Ag at 2.53 Å"}, "shortest_distances_of_other_pairs_Å": {"Ag–Ag": 3.99, "Ag–Bi": 3.99, "Bi–Bi": 3.99}, "lowest_mixture_of_other_formulas": [{"formula": "AgBi4F13", "space_group": "I-4", "share_of_atoms": 0.75, "formation_energy_eV_per_atom": -2.462, "structure_is_by_analogy": true}, {"formula": "AgF", "space_group": "P6_3/mmc", "share_of_atoms": 0.25, "formation_energy_eV_per_atom": -1.159, "structure_is_from": "our own calculations"}], "energy_above_that_mixture_meV_per_atom": 17}, "structure": {"origin_choice": 2, "cell": {"a": 5.708, "c": 11.148}, "sites": [["Ag", "4a", 0, 0.75, 0.125], ["Bi", "4b", 0, 0.25, 0.375], ["F", "16f", 0.2728, 0, 0]], "relaxed_in": "r²SCAN", "before_relaxation": {"source": "a calculated one from the Open Quantum Materials Database", "space_group": "I4_1/amd", "origin_choice": 2, "cell": {"a": 5.501, "c": 11.207}, "sites": [["Ag", "4a", 0, 0.75, 0.125], ["Bi", "4b", 0, 0.25, 0.375], ["F", "16f", 0.2649, 0, 0]]}}, "notes_on_the_results": {"notes": ["Through its 8 F, Ag shares edges with 4 Ag and 8 Bi. Through its 8 F, Bi shares edges with 8 Ag and 4 Bi.", "The AgF in the mixture lies 20 meV per atom below a measured form, which is in space group Fm-3m (COD 9008598).", "Another structure of this formula, one from Alexandria in space group P4/mmm, lies 2 meV per atom above the crystal, which counts as a tie, and has nearly the same volume.", "No moments survive from a start with parallel spins.", "The band gap is indirect, from Γ to a point near k = (0.56, 0, 0). The least direct gap lies at a point near k = (0.56, 0, 0). Here k is in the reciprocal axes of the conventional cell."]}, "run_times": {"relaxation_and_ground_state": ["The learned potential PET-MAD, first guess at the structure, which DFT may not use (12 atoms): 10 s on 4 vCPUs (Intel Xeon).", "r²SCAN single point, 2 runs (12 atoms): 5 s (32 k-points) and 12 s (75 k-points, spin-polarised) on 4 vCPUs (AMD EPYC).", "r²SCAN relaxation (12 atoms, 75 k-points, 5 steps): 9 s on 4 vCPUs (AMD EPYC).", "r²SCAN relaxation (12 atoms, 200 k-points, 2 steps): 5 s on 16 vCPUs (AMD EPYC).", "r²SCAN single point with band energies, 2 runs (12 atoms, 75 k-points): 8 s (bands at 19 k-points) and 10 s (bands at 39 k-points) on 4 vCPUs (AMD EPYC).", "r²SCAN+SOC single point with band energies (12 atoms, 32 k-points, bands at 9 k-points): 10 s on 4 vCPUs (AMD EPYC).", "r²SCAN+SOC single point with band energies (12 atoms, 32 k-points, with a search for the band edges over many further k-points): 10 s on 16 vCPUs (AMD EPYC).", "Together these used 8.3 vCPU-minutes."]}}